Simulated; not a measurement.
{"formula": "Au2AgIn", "space_group": "I-4m2", "property": "relaxed structure and formation energy", "method": {"name": "r²SCAN", "program": "dft", "known_error": "On alloys and other crystals with few anions or none in our tests, it missed measured formation enthalpies by 0.05 eV per atom and volumes by 1.5% on average. Its competing phases and elements may have used one too. Put on one zero, their energies agreed within 0.13 meV per atom in nine of ten, but about one magnetic run in fifty ended in another state."}, "notes": ["A learned potential took the relaxation's first steps, and DFT finished it. No distortion of lower symmetry was looked for, except any that an order of spins or orbitals brings, so the crystal may be unstable against one.", "The values with spin–orbit coupling rest on a further run, with no atom moved. All the others leave it out.", "The hull is built from a list of measured and predicted phases of these elements, in the same method. Most of those were relaxed by a learned potential and then loosely by DFT, which in a few left the potential's cell as it was.", "In our tests the cohesive energies of 22 transition metals missed by 0.4 eV per atom on average, and a compound carries its elements' errors in proportion.", "The states at the Fermi level are averaged over about 0.1 eV.", "A label such as Au1 counts that element's sites, in the structure's order.", "The formation energy is relative to fcc Au, fcc Ag and tetragonal In."], "values": {"formation_energy_eV_per_atom": -0.149, "energy_above_hull_meV_per_atom": 30, "cohesive_energy_eV_per_atom": 3.18, "band_gap_eV": 0.0, "states_at_fermi_level_per_eV_per_atom": 0.28, "unenhanced_sommerfeld_coefficient_mJ_per_K2_per_mol_of_atoms": 0.65, "density_g_per_cm3": 13.95, "volume_Å3_per_atom": 18.35, "magnetic_order": "none", "formation_energy_with_spin_orbit_eV_per_atom": -0.149, "band_gap_with_spin_orbit_eV": 0.0, "states_at_fermi_level_with_spin_orbit_per_eV_per_atom": 0.28, "dimensions_of_bonding": 3, "is_polar": false, "nearest_neighbours_Å": {"Au–Ag": 2.91, "Au–In": 2.91}, "neighbours": {"Au1": "4 Ag at 2.91 Å, 4 Au at 2.99 Å and 4 In at 2.99 Å [cuboctahedron]", "Au2": "4 In at 2.91 Å, 4 Au at 2.99 Å and 4 Ag at 2.99 Å [cuboctahedron]", "Ag": "8 Au (4 at 2.91 and 4 at 2.99 Å) and 4 In at 2.99 Å [cuboctahedron]", "In": "8 Au (4 at 2.91 and 4 at 2.99 Å) and 4 Ag at 2.99 Å [cuboctahedron]"}, "lowest_mixture_of_other_formulas": [{"formula": "AgAu", "space_group": "P4/mmm", "share_of_atoms": 0.5, "formation_energy_eV_per_atom": -0.079, "structure_is_by_analogy": true}, {"formula": "AuIn", "space_group": "Cmcm", "share_of_atoms": 0.5, "formation_energy_eV_per_atom": -0.28, "structure_is_from": "our own calculations"}], "energy_above_that_mixture_meV_per_atom": 30}, "structure": {"cell": {"a": 4.122, "c": 8.641}, "sites": [["Au", "2a", 0, 0, 0], ["Au", "2c", 0, 0.5, 0.25], ["Ag", "2b", 0, 0, 0.5], ["In", "2d", 0, 0.5, 0.75]], "relaxed_in": "r²SCAN", "before_relaxation": {"source": "a calculated one from the Alexandria database", "space_group": "I-4m2", "cell": {"a": 4.154, "c": 8.768}, "sites": [["Au", "2a", 0, 0, 0], ["Au", "2c", 0, 0.5, 0.25], ["Ag", "2b", 0, 0, 0.5], ["In", "2d", 0, 0.5, 0.75]]}}, "notes_on_the_results": {"notes": ["Another structure of this formula, one from Alexandria in space group Pmmn, lies 6 meV per atom below the crystal. That structure has a formation energy of −0.155 eV per atom and 18.4 Å³ per atom, and is listed with 8 atoms in its primitive cell. On its own mesh of k-points, that structure's gap is zero in r²SCAN.", "No lower state came from starting with parallel spins."]}, "run_times": {"relaxation_and_ground_state": ["The learned potential PET-MAD, first guess at the structure, which DFT may not use (4 atoms): 12 s on 4 vCPUs (AMD EPYC).", "r²SCAN single point, 4 runs (4 atoms): from 8 s (432 k-points, light settings) to 11 s (128 k-points, spin-polarised) on 4 vCPUs (AMD EPYC), summing to 39 s.", "r²SCAN relaxation (4 atoms, 600 k-points, 5 steps): 15 s on 4 vCPUs (AMD EPYC).", "r²SCAN relaxation (4 atoms, 3,200 k-points, 5 steps): 17 s on 16 vCPUs (AMD EPYC).", "r²SCAN single point with band energies (4 atoms, 600 k-points, bands at 278 k-points): 18 s on 4 vCPUs (AMD EPYC).", "r²SCAN single point with density of states (4 atoms, 2,025 k-points): 22 s on 4 vCPUs (AMD EPYC).", "r²SCAN+SOC single point with density of states (4 atoms, 2,025 k-points): 20 s on 16 vCPUs (AMD EPYC).", "Together these used 17 vCPU-minutes."]}}